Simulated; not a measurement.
{"molecule": "Ru(CO)4(py)", "what": "The cross section and rate for the ionisation of tetracarbonyl(pyridine)ruthenium by electrons, with its polarisability, in the gas", "formula": "C9H5NO4Ru", "ligands": {"CO": "carbonyl", "py": "pyridine"}, "about": "Each species is calculated as one molecule in vacuum, in its lowest form found. Molecules are chosen to fill series, and some have never been made.", "series": ["The ions of M(CO)4(py), in the gas", "The ions of Ru(CO)4L (L neutral), in the gas"], "method": {"structure": "The lowest form found of the neutral, a singlet, from starts that the learned potential OrbMol-v2 proposed. It was relaxed in ωB97X-D3(BJ), in PySCF.", "cross_section": "The binary-encounter-Bethe (BEB) model of Kim and Rudd (Phys. Rev. A 50, 3954), a formula with no fitted constant, on the binding and kinetic energies of Hartree–Fock orbitals from PySCF 2.15.1. Those are in def2-TZVP. The level with the largest share (98%) of the orbital that ωB97X-D3(BJ)'s ion lacks is moved to ωB97M-V's vertical ionisation energy, as is any that lies above that, and the others keep Hartree–Fock's energies, which are often too deep. The rates depend strongly on those levels, so they're rougher than the peak. It's the total over all the ions that a collision gives, but leaves out excitation followed by autoionisation. Orbitals of like energies are listed together. Atoms beyond Ne have that basis uncontracted, and SBKJC core potentials, after Huo and Kim (Chem. Phys. Lett. 319, 576). Ionisation from those cores is left out.", "on_G₀W₀'s_levels": "The same sum, on ωB97X-D3(BJ)'s orbitals in that basis, with their binding energies from PySCF's G₀W₀ (density-fitted, by analytic continuation), and with no level moved. Each estimates a band of the photoelectron spectrum, without spin–orbit coupling, though beyond about 20 eV a real band often breaks up into satellites. Levels that DFT puts deeper than 40 eV only keep DFT's energies, and are marked so. A level's make-up is Löwdin's, in the free atoms' orbitals.", "dipole_and_polarisability": "ωB97M-V without its VV10 term, in PySCF, with all electrons in x2c-TZVPPall and diffuse functions. The polarisability is the electronic part alone, from the dipole in small static fields."}, "checks_against_measurements": ["On 1 measured peak cross section of a transition metal's compound, BEB on Hartree–Fock's levels is off by 0.30 Å² (2.0%), but that is too few to judge. BEB on G₀W₀'s levels is off by 9.7%.", "The rates, and the cross sections away from the peak, aren't checked.", "On 23 measured first photoelectron bands of transition metals' compounds (mostly closed shells), G₀W₀ is off by a mean of 0.25 eV (2.6%) and at most 0.7 eV, which passes the limit of 5% that was set beforehand. Their deeper levels aren't checked.", "On 16 measured polarisabilities (of hydrides, halides, three metallocenes and OsO4), ωB97M-V is off by a mean of 0.31 Å³ (3.6%), which passes the limit of 6% that was set beforehand, as do its trends. It had no case like this one, so this counts as unchecked."], "vertical_ionisation_energy_eV": {"ωB97M-V": 7.34, "PBE0-D3(BJ)": 7.46, "r²SCAN-D4": 7.53, "B2GP-PLYP-D3(BJ)": 7.7}, "Hartree–Fock_orbitals_[binding_eV,kinetic_eV,electrons]": [[8.1, 50.9, 2, "moved to the ionisation energy"], [8.4, 52.0, 2], [10.5, 28.8, 2], [10.7, 56.2, 2], [11.1, 63.3, 2], [12.1, 38.7, 2], [13.6, 47.9, 2], [15.2, 38.9, 2], [15.9, 36.1, 2], [16.4, 53.1, 6], [16.8, 50.3, 6], [17.0, 43.7, 2], [17.3, 50.1, 8], [17.5, 43.7, 4], [18.1, 46.8, 2], [18.7, 35.7, 2], [19.2, 42.3, 2], [20.7, 31.4, 2], [21.4, 68.8, 6], [21.9, 60.9, 2], [24.5, 42.2, 4], [29.2, 43.9, 2], [30.7, 44.4, 2], [35.7, 49.5, 2], [40.4, 77.3, 8], [60.2, 59.6, 6], [87.5, 37.2, 2], [308.2, 436.0, 18], [425.4, 601.9, 2], [561.4, 794.4, 8]], "BEB_cross_section_Å²": {"8 eV": 0.129, "10 eV": 0.761, "12 eV": 1.77, "15 eV": 3.67, "20 eV": 7.85, "30 eV": 16.1, "50 eV": 23.9, "70 eV": 26.3, "100 eV": 26.5, "200 eV": 22.2, "500 eV": 13.6, "1000 eV": 8.4}, "its_peak": {"eV": 86, "Å²": 26.7}, "BEB_rate_coefficient_for_Maxwellian_electrons_m³_per_s": {"kT = 2 eV": {"value": 9.9e-16, "with_the_methods'_highest_and_lowest_ionisation_energies": [8.8e-16, 9.9e-16]}, "kT = 3 eV": {"value": 5.9e-15, "with_the_methods'_highest_and_lowest_ionisation_energies": [5.5e-15, 5.9e-15]}, "kT = 5 eV": {"value": 3.3e-14, "with_the_methods'_highest_and_lowest_ionisation_energies": [3.2e-14, 3.3e-14]}, "kT = 10 eV": {"value": 1.7e-13, "with_the_methods'_highest_and_lowest_ionisation_energies": [1.6e-13, 1.7e-13]}}, "on_G₀W₀'s_levels": {"G₀W₀_levels_[binding_eV,kinetic_eV,electrons,make-up]": [[7.4, 53.6, 2, "45% Ru 4d, 21% C 2p"], [7.6, 54.4, 2, "48% Ru 4d, 20% C 2p"], [9.2, 62.2, 4, "73% Ru 4d"], [10.6, 31.0, 2, "98% C 2p"], [11.6, 36.3, 2, "63% C 2p, 24% N 2p"], [12.0, 49.3, 2, "42% N 2p, 31% C 2p"], [13.9, 39.8, 2, "60% C 2p, 29% H 1s"], [14.3, 54.4, 4, "38% O 2p, 26% C 2p"], [14.6, 50.3, 2, "37% C 2p, 37% O 2p"], [14.9, 52.6, 8, "59% O 2p, 31% C 2p"], [15.1, 48.9, 4, "33% C 2p, 32% O 2p"], [15.1, 49.1, 4, "44% O 2p, 34% C 2p"], [15.5, 44.8, 4, "43% C 2p, 38% O 2p"], [15.7, 49.5, 2, "30% C 2p, 26% O 2p"], [15.8, 40.8, 2, "53% C 2p, 26% O 2p"], [17.1, 36.6, 2, "40% C 2p, 36% H 1s"], [17.2, 42.7, 2, "74% C 2p"], [18.2, 67.9, 6, "48% O 2p, 21% C 2s"], [18.5, 47.8, 2, "32% C 2p, 23% O 2p"], [18.8, 42.9, 2, "31% C 2p"], [21.5, 43.0, 4, "42% C 2p, 29% C 2s"], [25.2, 44.9, 2, "59% C 2s"], [26.2, 45.5, 2, "55% C 2s, 26% C 2p"], [30.2, 50.2, 2, "38% N 2s, 33% C 2s"], [34.0, 78.4, 8, "58% O 2s"], [53.3, 60.0, 6, "97% Ru 4p", "DFT's"], [76.7, 37.5, 2, "93% Ru 4s", "DFT's"], [281.9, 435.4, 18, "99% C 1s", "DFT's"], [394.3, 601.4, 2, "100% N 1s", "DFT's"], [524.7, 793.7, 8, "100% O 1s", "DFT's"]], "BEB_cross_section_Å²": {"8 eV": 0.187, "10 eV": 1.11, "12 eV": 2.43, "15 eV": 4.77, "20 eV": 10.9, "30 eV": 20.5, "50 eV": 29.0, "70 eV": 31.4, "100 eV": 31.3, "200 eV": 25.8, "500 eV": 15.6, "1000 eV": 9.61}, "its_peak": {"eV": 82, "Å²": 31.7}, "BEB_rate_coefficient_for_Maxwellian_electrons_m³_per_s": {"kT = 2 eV": 1.4e-15, "kT = 3 eV": 8.1e-15, "kT = 5 eV": 4.4e-14, "kT = 10 eV": 2.1e-13}, "agreement": "Its first level, at 7.37 eV, is within 1% of ωB97M-V's vertical ionisation energy without its spin–orbit shift. Its peak is 19% above that on Hartree–Fock's levels, and its rate at kT = 3 eV is 37% above theirs."}, "in_ωB97M-V": {"dipole_moment_D": 6.82, "mean_polarisability_Å³": 24.4}, "atoms_in_ωB97X-D3(BJ)_Å": "Ru 0.000 0.000 0.000; C 1.916 0.312 0.055; O 3.046 0.515 0.070; C -0.742 -0.383 -1.753; O -1.172 -0.578 -2.799; C -1.105 -0.001 1.601; O -1.757 -0.006 2.545; C -0.312 1.836 -0.252; O -0.505 2.955 -0.399; C 1.282 -2.531 1.227; C 1.497 -3.868 1.543; C 0.669 -4.836 0.978; C -0.346 -4.418 0.120; C -0.490 -3.060 -0.143; N 0.312 -2.128 0.392; H 1.900 -1.744 1.659; H 2.304 -4.135 2.228; H 0.810 -5.896 1.206; H -1.029 -5.131 -0.347; H -1.281 -2.697 -0.800", "run_times": ["ωB97X-D3(BJ) relaxations of a neutral species, with its vibrations, and its single points in four functionals and with spin–orbit coupling, and its ions at that structure, its Hartree–Fock orbitals and its dipole in small fields, in PySCF (20 atoms): 2,214 s on 16 vCPUs (Intel Xeon).", "ωB97X-D3(BJ) single points of a neutral and its cation, with the neutral's Hartree–Fock orbitals and G0W0 levels, in PySCF (20 atoms): 778 s on 16 vCPUs (AMD EPYC)."]}